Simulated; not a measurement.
{"formula": "Ca3WO6", "space_group": "P2_1/c", "property": "point defect", "of": {"defect": "C on O's site", "site": ["O", "4e", 0.2609, 0.7251, 0.4279]}, "method": {"name": "r²SCAN supercell at one k-point, searched from several starting structures in PBEsol, relaxed in VASP, given its energies by single points in our DFT code, corrected for its size, and set against HSE06's band edges, with VASP's changes of energy in a larger supercell of 200 atoms", "program": "VASP 6.6.1 for the supercells' structures, with our DFT code for their energies, our DFT code for the band edges and the permittivity, and pydefect 0.10.1 for the correction", "known_error": "Twenty-four acceptors' levels were 0.26 eV from measured ones on average, and mostly too deep; formation energies were 0.5 eV off for Schottky and Frenkel pairs, nearly all in halides, and a like calculation of neutral oxygen vacancies was 0.8 eV off; those tests had no larger supercell, with which 21 acceptors' error fell from 0.22 to 0.16 eV. All those tests but the oxygen vacancies' had VASP's energies for the supercells, and not our DFT code's. The cells weren't relaxed again in our DFT code, which would usually change the energies only slightly."}, "notes": ["The remaining notes are on the crystal's structure and ground state.", "A real form can lie above another if it is made at high pressure or temperature. DFT can also misrank two forms, as r²SCAN puts rutile above anatase, and hcp Co above bcc.", "In a wide-gap oxide of Ti, V, Nb, Ta, Mo or W, the gap in r²SCAN is typically 0 to 15% below the measured edge of absorption, by our tests."], "caution": "Some of these results are doubtful; see the notes after them.", "structure": {"cell": {"a": 5.527, "b": 5.814, "c": 9.693, "beta": 124.47}, "sites": [["Ca", "2a", 0, 0, 0], ["Ca", "4e", 0.2265, 0.0586, 0.7431], ["W", "2d", 0.5, 0, 0.5], ["O", "4e", 0.1658, 0.1755, 0.4496], ["O", "4e", 0.2609, 0.7251, 0.4279], ["O", "4e", 0.3912, 0.0545, 0.2753]], "relaxed_in": "r²SCAN", "starting_structure": "a measured one from the Crystallography Open Database"}, "values": {"host_band_gap_eV": 4.68, "stable_charges": null, "transition_levels": [{"charges": "+4/+2", "above_valence_band_eV": null, "below_conduction_band_eV": null}, {"charges": "+2/+1", "above_valence_band_eV": null, "below_conduction_band_eV": null}, {"charges": "+1/-2", "above_valence_band_eV": 3.18, "below_conduction_band_eV": 1.5}], "formation_energy_with_fermi_level_at_valence_band_top_eV": {"+4": -7.78, "+3": -4.46, "+2": null, "+1": 1.39, "0": 4.64, "-1": 7.91, "-2": 10.94}, "formation_energy_with_fermi_level_in_mid_gap_eV": null, "growth_for_these_energies": {"favours_the_defect": "most", "chemical_potentials_from_elements_at_0_K_eV": {"C": 0.0, "O": -3.64}, "in_equilibrium_with": ["elemental C", "solid CaO from the Materials Project", "solid WC from the Materials Project"]}, "unpaired_electrons": {"+4": 0, "+2": 0, "+1": 1, "-2": 0}}, "ground_state": {"method": "r²SCAN", "program": "our DFT code", "energy_above_hull_meV_per_atom": 8, "magnetic_order": "none"}, "notes_on_the_results": {"notes": ["Charges from +4 to −2 were calculated, in a supercell of 80 atoms whose images lie 11.1 Å apart. There, at one mean-value k-point, away from Γ, VASP relaxed 163 defect structures with PBEsol, and then, with r²SCAN, the best at each charge that the defect held. A relaxation stops, often at its first step in the second functional, once it is predicted to gain under 4 meV more in the first or 8 meV in the second, and that gain is counted. One that runs out of steps may have up to 50 meV left. The size correction (after Kumagai and Oba) uses a static permittivity of 19 to 33 by axis. Each of three sites of O had its own search through the charges. The numbers here are for the site O2, on which the defect costs least in r²SCAN, to within 0.05 eV, at a charge of 0.", "Aligned by the mean electrostatic potential, HSE06's valence-band top lies 0.73 eV below r²SCAN's, and its conduction-band bottom 0.42 eV above r²SCAN's, whose gap is 3.53 eV with the supercell's settings. These values leave out spin–orbit coupling, which narrows the ground state's gap by 0.07 eV. Unless it is said below, a deep level stays put while those edges move, so its depth changes by that edge's shift.", "The formation energies and levels are from single points in our DFT code with r²SCAN, at the same k-point, on the structures that VASP relaxed: the perfect cell's and the defect's at charges of +4, +3, +2, +1, 0, −1 and −2. The elements' energies are our DFT code's too, as the chemical potentials are. The structures, the spins, the orbitals that decide which states count, the changes in the larger supercell and the relaxation that follows a capture are VASP's. So are r²SCAN's own gap and band edges above. Any other structure's energy is VASP's, plus the two codes' difference at the nearest of those charges.", "With r²SCAN, VASP also relaxed the states that are stable or nearly so in a larger supercell, of 200 atoms whose images lie 14.8 Å apart, and corrected them likewise. That changed their energies by −0.09 eV at +4, −0.03 eV at +3, 0.00 eV at +2, +0.02 eV at +1, +0.06 eV at 0, −0.01 eV at −1 and −0.09 eV at −2. The results include those changes, while the structures, the relaxation that follows a capture and any other state's energy are the first cell's. Counting from the valence-band top, the first cell alone gave (+4/+1) at 3.02 eV; (+1/0) at 3.21 eV; (0/−2) at 3.22 eV. Not all of that is settled.", "The level (+1/−2) takes more than one electron at once (negative U), and there the charge 0 lies 0.07 eV higher and −1 lies 0.16 eV higher.", "At a charge of −2, it has 1 W at 1.80 Å and 2 Ca at 2.39 to 2.41 Å, where O had 1 W at 1.94 Å and 2 Ca at 2.33 to 2.36 Å. At a charge of +1, with one unpaired electron and 52% of the atoms' spin on one C, it has 1 O at 1.42 Å and 1 W at 2.01 Å, where O had 1 W at 1.94 Å and 2 Ca at 2.33 to 2.36 Å (of which 2 Ca are now 2.55 to 2.93 Å away), and lies 0.8 Å off the site. At a charge of +4, it has 2 O at 1.29 Å and 1 W at 2.08 Å, where O had 1 W at 1.94 Å and 2 Ca at 2.33 to 2.36 Å (of which 2 Ca are now 2.99 to 4.00 Å away), and lies 1.7 Å off the site, and one O atom has moved 1.5 Å towards the defect's site.", "At a charge of +2 it or the atoms near it can rearrange, but the best such structure that was found misses being stable by 0.18 eV where it comes nearest: it has 1 O at 1.29 Å and 1 W at 2.05 Å, where O had 1 W at 1.94 Å and 2 Ca at 2.33 to 2.36 Å (of which 2 Ca are now 2.66 to 3.55 Å away), and lies 1.4 Å off the site.", "The following capture's numbers are only for information, and aren't settled, since the energy of one of its two charges isn't. At a charge of +1 the defect can capture a hole from the valence-band top, which frees 2.87 eV. The atoms then rearrange, by 10.8 amu^½ Å in mass-weighted distance, and give 1.46 eV to phonons, so the emission peaks at 1.41 eV. Of that relaxation, 0.28 eV is the correction for the cell's size, mostly for the ions' polarisation beyond it. The motion and its forces are only those within the cell. An atom moves by 1.5 Å or more, so that distance is too long if a like site lies nearer. By the forces that set off that motion, the phonons' mean energy is 58 meV, and so the Huang–Rhys factor is 25. That makes the band 0.69 eV wide at half its height in the cold, and 0.76 eV at 300 K. The two states' parabolas cross 0.34 eV up, which is the classical barrier to capture without light. Any error in HSE06's gap passes into these energies. This capture is at the level (+2/+1), 2.87 eV above the valence-band top and 1.81 eV below the conduction-band bottom. That isn't among the levels above, since the state at a charge of +2 misses being stable by 0.18 eV where it comes nearest. In that state, it has 1 O at 1.29 Å and 1 W at 2.05 Å, where O had 1 W at 1.94 Å and 2 Ca at 2.33 to 2.36 Å (of which 2 Ca are now 2.66 to 3.55 Å away), and lies 1.4 Å off the site.", "The levels on the other sites are only for information, and are from r²SCAN's energies in the first supercell, counted from HSE06's valence-band top. On O1 it costs 0.46 eV less in mid-gap, and has (+4/0) at 3.21 eV; (0/−2) at 3.31 eV. On O3 it costs 0.08 eV more in mid-gap, and has (+4/+1) at 3.02 eV; (+1/0) at 3.23 eV; (0/−2) at 3.36 eV.", "The closed shell at a charge of +2 came out unstable beside a stable open one, from whose structure it wasn't started. So a lower form or spin of it may have been missed, and its energy and levels aren't settled. That charge may be the lowest in mid-gap, so the energy there isn't settled.", "These numbers aren't settled, and are only for information. The charges that came out stable are +4, +1 and −2. With the Fermi level at the valence-band top, the formation energy came out at −1.49 eV at a charge of +2. Counted from the valence-band top, the runs put the level (+4/+1) at 3.06 eV. In mid-gap the formation energy came out at 1.58 eV.", "O₂ is taken as no richer than at 1000 K and 1 bar, and all else is at 0 K. With the Fermi level less than 1.95 eV above the valence-band top its energy is below zero, so it would form until it had pushed the Fermi level back.", "The size correction reaches 1.6 eV in the first supercell, so the energy at a charge of +4 is less sure. No charge more positive than +4 was calculated, though it may reach one, so a level may be missing, and the formation energy too high. Only the nearest neighbours are listed, so longer bonds may be left out. An element's sites are numbered in the order in which the structure lists them. In such a compound of W, HSE06's gap may be too wide as well as too narrow, and the levels' depths err with it. The edges' error also passes into the formation energies of charged states, and of those with a shallow or localised carrier.", "The remaining notes are on the crystal's structure and ground state.", "The crystal lies 8 meV per atom above another structure of this formula, one from the Materials Project in space group R-3."]}, "run_times": {"this_property": ["Our DFT code, r²SCAN single point (20 atoms, 36 k-points): 11 s on 4 vCPUs (Intel Xeon Platinum 8488C).", "Our DFT code, HSE06 single point with band energies (20 atoms, 24 k-points, bands at 6 k-points): 92 s on 16 vCPUs (Intel Xeon).", "Our DFT code, r²SCAN single point with band energies (20 atoms, 72 k-points, bands at 4 k-points): 17 s on 4 vCPUs (Intel Xeon).", "Our DFT code, r²SCAN DFPT Γ-point phonons, permittivity and Born charges with their ground state (20 atoms, 36 k-points, further k-points of its own for the field's response): 55 s on 16 vCPUs (AMD EPYC).", "pydefect, finite-size charge corrections, 153 runs: 1 to 5 s each on 4 vCPUs, summing to 5.5 min.", "Our DFT code, r²SCAN single point, 8 runs (80 atoms, 1 k-point): from 26 s (charged cell) to 53 s (spin-polarised, charged cell) on 4 vCPUs (Intel Xeon), summing to 4.7 min.", "Its runs, timed or not, include those on the perfect crystal, and any on an element, but not those behind its hull of competing phases."]}}